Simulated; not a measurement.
{"step": "CCF2* → CCF* + F*", "face": "Ir(111)", "about": "Part of a network of reactions for the thermal atomic layer deposition of Ir on itself. The slab was cut from the crystal at rev-vdW-DF2's lattice (a = 3.859 Å), and is 11.1 Å thick, with its lowest 67% of atoms held. In rev-vdW-DF2's tests of this slab with Cl, CO and an adatom, a finer k-mesh than the energies' moved an energy of adsorption by up to 0.02 eV (1.0%), a wider cell (where the site was the same) by 0.05 eV (2.3%), and more held layers by 0.06 eV (2.9%), where the percentages are of those energies' mean size.", "method": "Plane-wave PAW DFT in our DFT code. rev-vdW-DF2 made the structures and vibrations, from starts that learned potentials proposed, and r²SCAN+rVV10, optB88-vdW and RPBE are single points on those structures. optB88-vdW is close kin to rev-vdW-DF2, so their agreement shows little, and RPBE has no dispersion, so it binds large fragments too weakly. A star marks what is adsorbed. Each fragment is alone in its cell on a clean face, where a film that grows is crowded and rough. Energies are electronic, with no zero-point energy unless they say so. The slab is Ir96, with its lowest 64 atoms held, in a cell of 1.03 nm² by 27.5 Å, with a dipole correction. Its k-mesh is 2×2 shifted for structures and 3×3 shifted for energies, which are extrapolated from a Gaussian smearing of 0.2 eV. Each energy had a search for lower electronic states. rev-vdW-DF2's also tested for a magnet, and the other methods have spin only where it found one. Wavenumbers are with the slab held still, so by the reduced mass the stretch of a bond to one of its atoms is too low, by up to about half where that atom is much the lighter. Reactants and products are each at their lowest found, and apart, from runs that aren't among those timed here. Atoms count as bonded within 1.22 times the sum of their covalent radii plus 0.1 Å, and hollows of different stacking aren't told apart.", "search": "The learned potential PET-MAD began 18 scans and 40 guesses with the bonds half made, and refined the lowest, which it also tried at 24 other places. Another learned potential climbed from 32 copies of the lowest tops. DFT tried 3 of the lowest paths, and a lower one may exist. Moves between sites and conformers are taken to be faster than the step. One calculator jumped between all these structures, which is the likely cause of any warning on its trajectory's energy.", "known_errors": ["Against 15 barriers of small molecules on Ru, Rh, Ir and NiAl, derived from measurements (three are those of functionals that match molecular beams, one of them RPBE), the mean absolute error was 0.41 eV (46% of the mean size) in rev-vdW-DF2, 0.50 (55%) in r²SCAN+rVV10, 0.35 (39%) in optB88-vdW and 0.16 (18%) in RPBE. On average rev-vdW-DF2 put the 7 from the gas 0.56 eV (77%) too low, the 5 splittings on the surface 0.29 eV (31%) too low and the 3 recombinations 0.28 eV (22%) too high. In rev-vdW-DF2, 29 differences between them of over 0.2 eV (0.87 on average) were 58% off, and 86% had the right sign. So rev-vdW-DF2 missed our pass mark (0.2 eV and 25%, with differences under 50% off and 85% right in sign). RPBE met it. Trends between faces are barely tested. No measured case had a halogen, a precursor or a large ligand, or was on Mo or a silicide.", "A random 162 steps were searched again on PET-MAD alone, about three times as hard and from another seed. In rev-vdW-DF2 its top was over 0.1 eV lower (about 14% of a typical barrier) in 24, and that much higher in 11. Only 10 of the lower ones were converged saddles that lead to the products, and those were at most 0.5 eV lower.", "As a test of the program alone, VASP made r²SCAN+rVV10 single points on the same structures for 1099 steps of smaller fragments without spin. Its barriers differed from our DFT code's by a mean 0.004 eV (0.6% of their mean size), and by at most 0.03."], "outcome": "The top is a saddle that was converged on DFT's forces, with a negative curvature along its mode. DFT relaxations from its two sides gave the structures before and after it. Those could stop at 0.05 eV/Å, so either may be a shelf and no true minimum.", "top_above_the_reactants_eV": {"rev-vdW-DF2": 0.89, "r²SCAN+rVV10": 0.89, "optB88-vdW": 0.86, "RPBE": 1.0, "range": "0.14 eV, 15% of their mean size (0.03 eV without RPBE)"}, "reaction_energy_eV": {"rev-vdW-DF2": 0.75, "r²SCAN+rVV10": 0.74, "optB88-vdW": 0.7, "RPBE": 0.74, "range": "0.05 eV, 7% of their mean size (0.05 eV without RPBE)", "signs": "agree"}, "rates": {"about": "By transition-state theory, at kT/h over the highest in free energy of the top and the two sides, with no tunnelling, diffusion or count of equivalent paths. Where two fragments meet, a constant is per site, and is to be multiplied by both coverages. The adsorbate's atoms vibrate harmonically on a rigid slab, with imaginary modes and those under 50 cm⁻¹ raised to that, which understates the entropy of what is loosely bound.", "°C": [200, 300, 400], "forward": {"rev-vdW-DF2_zero_point_change_to_the_top_eV": -0.05, "rev-vdW-DF2_prefactor_over_the_top_at_300_°C_per_s": "4.6e+12", "log10_rate_constant_per_s": {"rev-vdW-DF2": [3.7, 5.3, 6.4], "r²SCAN+rVV10": [3.7, 5.3, 6.5], "optB88-vdW": [4.1, 5.6, 6.7], "RPBE": [2.5, 4.3, 5.6], "range": [1.6, 1.3, 1.1], "range_without_RPBE": [0.4, 0.3, 0.3]}}, "backward": {"rev-vdW-DF2_zero_point_change_to_the_top_eV": 0.0, "rev-vdW-DF2_prefactor_over_the_top_at_300_°C_per_s": "7.7e+11", "log10_rate_constant_per_s": {"rev-vdW-DF2": [10.4, 10.6, 10.8], "r²SCAN+rVV10": [10.3, 10.6, 10.8], "optB88-vdW": [10.3, 10.5, 10.7], "RPBE": [9.2, 9.6, 10.0], "range": [1.2, 1.0, 0.8], "range_without_RPBE": [0.1, 0.1, 0.1]}}}, "in_rev-vdW-DF2": {"apart": {"CCF2*": "C to 3 Ir; C to 1 Ir", "CCF*": "C to 3 Ir; C to 1 Ir", "F*": "F to 1 Ir"}, "along_the_path": {"before": {"eV_against_the_top_on_the_structures_mesh": -0.88, "parting_C2–F4_Å": 1.35, "bonded": "C to 3 Ir; C to 1 Ir"}, "top": {"eV_against_the_top_on_the_structures_mesh": 0.0, "parting_C2–F4_Å": 1.92, "bonded": "C to 3 Ir; C to 1 Ir; F to 1 Ir"}, "after": {"eV_against_the_top_on_the_structures_mesh": -0.24, "parting_C2–F4_Å": 2.8, "bonded": "C to 3 Ir; C to 1 Ir; F to 1 Ir"}}, "at_the_top": {"bonds_to_the_slab_Å": {"C1–Ir(s)": [1.98, 2.03, 2.19], "C2–Ir(s)": [1.96], "F4–Ir(s)": [2.12]}, "own_bonds_Å": {"C1–C2": 1.42, "C2–F3": 1.3}, "bader_charge_e": -0.78, "bader_charges_e": {"C1": -0.32, "C2": 0.71, "F3": -0.61, "F4": -0.56}, "work_function_eV": {"clean": 5.75, "with_it": 5.81}, "d_band_centre_of_the_bonded_atoms_when_clean_eV": -2.13, "largest_move_of_a_slab_atom_Å": 0.18, "wavenumbers_cm-1": "284i 132 154 182 319 334 411 466 545 677 971 1395", "structure_Å": "C1 0.00 0.00 1.34; C2 0.99 0.79 1.97; F3 1.50 0.75 3.17; F4 0.28 2.57 2.10; Ir(s) 0.14 -1.63 0.13; Ir(s) -1.31 0.75 0.06; Ir(s) 1.64 0.80 0.13; Ir(s) 0.15 3.14 0.06"}}, "run_times": ["a search for a fragment's poses with the learned potential PET-MAD (100 atoms): 422 s on 16 vCPUs (Intel Xeon).", "a search for a step's saddles with the learned potential PET-MAD (100 atoms): 853 s on 16 vCPUs (Intel Xeon).", "rev-vdW-DF2 search for a saddle and its ends in our DFT code, with the learned potential PET-MAD choosing the steps, 2 runs (100 atoms): 558 to 657 s each on 16 vCPUs (AMD EPYC).", "rev-vdW-DF2 relaxation of a slab in our DFT code (96 atoms): 58 s on 16 vCPUs (AMD EPYC).", "rev-vdW-DF2 single point on a slab in our DFT code, with a search for lower electronic states, 3 runs (96 to 100 atoms): 30 to 630 s each on 16 vCPUs (AMD EPYC, Intel Xeon).", "r²SCAN+rVV10 single point on a slab in our DFT code, with a search for lower electronic states, 2 runs (96 to 100 atoms): 206 to 243 s each on 16 vCPUs (AMD EPYC).", "optB88-vdW single point on a slab in our DFT code, with a search for lower electronic states, 2 runs (96 to 100 atoms): 52 to 95 s each on 16 vCPUs (AMD EPYC).", "RPBE single point on a slab in our DFT code, with a search for lower electronic states, 2 runs (96 to 100 atoms): 39 to 66 s each on 16 vCPUs (AMD EPYC).", "searches for saddles and their ends with a learned potential, and not DFT (100 atoms): 21 s on one shared H100.", "rev-vdW-DF2 force constants of an adsorbate by finite differences in our DFT code (100 atoms): 502 s on 16 vCPUs (AMD EPYC)."]}